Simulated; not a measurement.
{"formula": "LaInGeS4", "space_group": "P2_1", "property": "doping limits", "method": {"name": "r²SCAN+rVV10 supercells of the charged native defects, at one k-point, corrected for their size, and set against HSE06's band edges", "program": "VASP 6.6.1, with our DFT code for the band edges and the permittivity, and pydefect 0.10.1 for the correction", "known_error": "Where two crystals' limits differed by 0.75 eV or more, the one with the lower value had reached the higher measured carrier density in 26 of 26 p-type pairs, mostly against three oxides, and 36 of 47 n-type ones, and in wide gaps the limits can be too hopeful by 0.7 eV or more."}, "notes": ["A limit is the Fermi level at which the first of these native defects costs nothing, and says nothing of whether a dopant dissolves or is shallow.", "The remaining notes are on the crystal's structure and ground state.", "The gap in r²SCAN+rVV10 is typically 20 to 30% too narrow, by our tests."], "caution": "Some of these results are doubtful; see the notes after them.", "values": {"host_band_gap_eV": 2.17, "p_type_limit_above_valence_band_eV": null, "n_type_limit_below_conduction_band_eV": 1.63, "growth_for_these_limits": "the only one that competing phases leave"}, "structure": {"cell": {"a": 6.658, "b": 6.712, "c": 8.517, "beta": 107.42}, "sites": [["La", "2a", 0.2355, 0, 0.0554], ["In", "2a", 0.2801, 0.0933, 0.5676], ["Ge", "2a", 0.2111, 0.5316, 0.8064], ["S", "2a", 0.0244, 0.2744, 0.2364], ["S", "2a", 0.0147, 0.2599, 0.7778], ["S", "2a", 0.4046, 0.5675, 0.0688], ["S", "2a", 0.4103, 0.5181, 0.6423]], "relaxed_in": "r²SCAN+rVV10", "starting_structure": "a calculated one from the Open Quantum Materials Database"}, "ground_state": {"method": "r²SCAN+rVV10", "program": "our DFT code", "energy_above_hull_meV_per_atom": 126, "magnetic_order": "none"}, "notes_on_the_results": {"notes": ["The limits are from vacancies of La, In, Ge and S; the vacancy of a whole GeS₄ ion; interstitial La, In, Ge and S; the antisites S on La, S on Ge, S on In, La on S, La on In, Ge on La, Ge on In, In on S, La on Ge, Ge on S, In on La and In on Ge. Of the sites of S, only three were calculated. Net charges are in brackets, with any spin. With its electrons paired, each is taken at its usual charges, or, if it has none, at growing charges of both signs, up to one that is too great for it, and beyond 4 only as far as its ions' full charges lead. Unpaired electrons are tried where one of those states has a level for them. A listed state needn't be the defect's stable one anywhere in the gap, and at a high charge may include carriers that the host traps beside it. No molecular ion was calculated as an interstitial. The supercell has 56 atoms, and its images lie 11.3 Å apart. There, at one mean-value k-point, away from Γ, VASP relaxed 121 defect structures with PBEsol, and then, with r²SCAN+rVV10, each defect's best at each charge that it held. A relaxation stops, often at its first step in the second functional, once it is predicted to gain under 4 meV more in the first or 8 meV in the second, and that gain is counted. One that runs out of steps may have up to 50 meV left. The size correction (after Kumagai and Oba) uses a static permittivity of 15.1 to 19.4 by axis.", "Aligned by the mean electrostatic potential, HSE06's valence-band top lies 0.21 eV below r²SCAN+rVV10's, and its conduction-band bottom 0.23 eV above r²SCAN+rVV10's, whose gap is 1.73 eV with the supercell's settings. The chemical potentials are bounded by the crystal's competing phases, calculated in our DFT code with r²SCAN+rVV10 at 0 K. Any lower form of its own formula is ignored. These energies put the crystal 126 meV per atom above its competing phases of other formulas, so it is taken as level with them, which narrows the chemical potentials' range or fixes them. No growth is in equilibrium with so unstable a crystal. Its own atoms' chemical potentials are on average 0.13 eV higher than those that are used, and one element's may be many times that, which could shift a limit either way.", "p-type limit: not settled, since the whole cell rearranged around Ge on In (3+), which might pin first. The structures that did settle put it at 0.71 eV or more, counted from the valence-band top into the gap. With the Fermi level at that value, Ge on In (+) costs nothing. This is with chemical potentials, counted from the elements at 0 K, of −5.63 eV for La, −0.99 eV for In, 0.00 eV for Ge and −0.63 eV for S, in equilibrium with elemental Ge, solid In₂S₃ from the Materials Project, solid InGeS₃ from our own calculations and solid La₉InGe₃S₂₁ (structure by analogy). The limit depends on how stable solid InGeS₃ really is, for which only a predicted structure was used.", "In that growth, with the Fermi level at the valence-band top, the formation energies, in the order in which the donors would pin it, are −0.71 eV for Ge on In (+), −1.01 eV for La on In (2+), −0.80 eV for interstitial In (3+), −0.40 eV for interstitial Ge (2+), −0.25 eV for interstitial Ge (3+, spin 1/2), −0.10 eV for interstitial La (3+), −0.07 eV for interstitial Ge (4+), −0.01 eV for interstitial In (2+, spin 1/2), 0.28 eV for In on S (3+), 0.27 eV for the S vacancy (2+), 0.66 eV for In on S (2+, spin 1/2), 1.16 eV for La on S (3+), 1.64 eV for La on S (4+, spin 1/2), 0.51 eV for Ge on La (+), 2.29 eV for the GeS₄ vacancy (4+), 0.71 eV for interstitial In (+), 1.88 eV for S on Ge (2+), 1.07 eV for In on S (+), 1.18 eV for S on In (+) and 2.87 eV for S on Ge (+, spin 1/2). Where a defect costs more at a greater charge, by these energies it never takes that charge with the Fermi level in the gap. For a lower form of interstitial Ge (4+), S on La (+), S on La (3+), La on S (+), La on S (5+), La on S (2+) and a lower form of Ge on La (+) there is only a rough estimate from PBEsol, by which each would pin the Fermi level later. Ge on In (+) has 5 S at 2.45 to 3.32 Å, where In had 5 S at 2.99 to 3.18 Å, and lies 0.6 Å off the site.", "n-type limit: 1.63 eV, counted from the conduction-band bottom into the gap. With the Fermi level there, the In vacancy (−) costs nothing. This is in the same growth. The limit depends on how stable solid InGeS₃ really is, for which only a predicted structure was used.", "In that growth, with the Fermi level at the conduction-band bottom, the formation energies, in the order in which the acceptors would pin it, are −1.63 eV for the In vacancy (−), −2.54 eV for the La vacancy (3−), −0.81 eV for Ge on La (−), −1.36 eV for In on La (2−), −1.32 eV for S on La (3−), −1.75 eV for the Ge vacancy (4−), −0.38 eV for In on Ge (−), −1.13 eV for the Ge vacancy (3−, spin 1/2), −0.29 eV for In on La (−, spin 1/2), −0.26 eV for S on La (2−, spin 1/2), −0.07 eV for interstitial S (2−), 0.63 eV for Ge on S (2−), 0.87 eV for interstitial S (−, spin 1/2), 1.05 eV for La on Ge (−), 1.34 eV for Ge on S (−, spin 1/2), 1.37 eV for S on La (−) and 1.81 eV for In on S (−). For the S vacancy (2−), S on La (5−), La on S (−), La on S (3−) and In on S (3−) there is only a rough estimate from PBEsol, by which each would pin the Fermi level later. Around the In vacancy (−), its 5 nearest S (at first 2.99 to 3.18 Å away) move about 0.05 Å outwards.", "The S vacancy (+), S on In (3+) and S on In (2+) are left out, since each doesn't hold that charge here, and takes electrons from the valence band or from distant atoms. In on Ge (3−) and In on Ge (2−) are left out, since each doesn't hold that charge here, and gives electrons to the conduction band or to distant atoms. Whether a defect holds a charge was tested only in PBEsol or r²SCAN, so a state that is left out might be held with the Fermi level between r²SCAN's band edge and HSE06's. A hole or an electron in a wide orbital that is made of a band's own states is taken to move with that band's edge from r²SCAN to HSE06. The formation energies above include that change, which is 0.21 eV for La on S (4+, spin 1/2).", "The remaining notes are on the crystal's structure and ground state.", "The crystal's relaxation moved far from the starting structure."]}, "run_times": {"this_property": ["Our DFT code, r²SCAN single point (14 atoms, 24 k-points): 12 s on 4 vCPUs (AMD EPYC).", "Our DFT code, r²SCAN single point (14 atoms, 120 k-points): 12 s on 16 vCPUs (AMD EPYC).", "Our DFT code, r²SCAN single point with band energies, 2 runs (14 atoms, 24 k-points): 17 s (bands at 74 k-points) and 19 s (bands at 85 k-points) on 16 vCPUs (AMD EPYC).", "Our DFT code, r²SCAN single point with band energies (14 atoms, 60 k-points, bands at 4 k-points): 20 s on 4 vCPUs (AMD EPYC).", "Our DFT code, HSE06 single point with band energies (14 atoms, 24 k-points, bands at 4 k-points): 2.7 min on 16 vCPUs (AMD EPYC).", "Our DFT code, r²SCAN DFPT Γ-point phonons, permittivity and Born charges with their ground state (14 atoms, 48 k-points, further k-points of its own for the field's response): 83 s on 16 vCPUs (AMD EPYC).", "pydefect, finite-size charge corrections, 158 runs: 2 to 5 s each on 4 vCPUs, summing to 5.8 min.", "Its runs, timed or not, include those on the perfect crystal, and any on an element, but not those behind its hull of competing phases."]}}